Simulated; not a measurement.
{"formula": "CoGa", "space_group": "C2/m", "property": "Bader charges", "method": {"name": "r²SCAN, with Bader's analysis of the density", "program": "our DFT code", "known_error": "In our tests on over 100 crystals, our DFT code's and VASP's mean charges of an element differed by 0.01 e in the median, and by about 0.3 e at most, in perchlorates, where our DFT code's match a calculation with all the electrons."}, "notes": ["Sites are numbered by element in the order of the structure's list, and are given only where an element's atoms differ by 0.05 e or more.", "A Bader charge is not an oxidation state: in a salt it's usually smaller, and in an alloy it also counts how the atoms share the space.", "Our own script averages the atoms' charges, and gives any maximum of the density on a bond between two like atoms of a non-metal or metalloid to those atoms.", "Electrons between the atoms, as in an electride, count as an atom's unless the density has a maximum there.", "The remaining notes are on the crystal's structure and ground state.", "r²SCAN puts the magnetic metals Cr, Fe and Co too low in energy beside many of their compounds, so one that has been made can seem unstable, most of all where that element is among its competing phases.", "r²SCAN can give a metal moments that are too large, or that the real one lacks, and can choose the wrong order."], "values": {"mean_charges_e": {"Co": -0.27, "Ga": 0.27}, "charges_of_unlike_sites_e": {"Co1": -0.34, "Co2": -0.2, "Ga1": 0.23, "Ga2": 0.32}, "mean_basin_volumes_Å3": {"Co": 12.0, "Ga": 11.9}}, "structure": {"cell": {"a": 16.642, "b": 2.931, "c": 3.994, "beta": 100.94}, "sites": [["Co", "4i", 0.0594, 0, 0.2909], ["Co", "4i", 0.1887, 0, 0.8875], ["Ga", "4i", 0.3195, 0, 0.6171], ["Ga", "4i", 0.4374, 0, 0.206]], "relaxed_in": "r²SCAN", "starting_structure": "a calculated one from the Alexandria database"}, "ground_state": {"method": "r²SCAN", "program": "our DFT code", "energy_above_hull_meV_per_atom": 53, "magnetic_order": "antiferromagnetic"}, "notes_on_the_results": {"notes": ["The remaining notes are on the crystal's structure and ground state.", "The crystal lies 53 meV per atom above another structure of this formula, a measured one (COD 1540151) in space group Pm-3m."]}, "run_times": {"this_property": ["Our DFT code, r²SCAN single point with Bader charges (16 atoms, 640 k-points, spin-polarised): 77 s on 16 vCPUs (AMD EPYC)."]}}